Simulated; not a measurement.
{"film": "amorphous In–Sn oxide (In:Sn = 1:1)", "defect": "one added H", "series": "Added H atoms in amorphous In–Sn oxide (In:Sn = 1:1), from site to site", "method": "Plane-wave PAW DFT in our DFT code, at the one k-point (¼, ¼, ¼) and at the film's own fixed lattice. r²SCAN found the structures, with the middle of a smooth cutoff at 330 eV in the searches and then at 540 eV. HSE06, DD-PBE0 and HISS are single points at those structures, at 510 eV. DD-PBE0 has 1/ε∞ = 0.252 of exact exchange, by the film's calculated ε∞, and HISS is a double range-separated hybrid. An even number of electrons was relaxed without spin, and then tested for a lower magnetic state in r²SCAN, but in the hybrids only at saddles with a narrow gap. \"HSE06, relaxed\" is no single point, but has each structure converged again in HSE06. At each charge DFT relaxed starting structures about the site, and for a full shell that stayed there a learned potential proposed more. The lowest form at the site was taken, which needn't be the lowest in the cell. Where hops were searched, it then settled, step by step, into any lower minimum that it reaches with its electrons kept, either over less than 0.2 eV or, if that minimum is no hop away, by a way no higher than its lowest hop. Values are for the settled form unless they say otherwise. H was searched throughout one sphere, of radius 3.5 Å about an O, so its forms lie at different places. At +1 it's a hydroxyl. At −1 it was searched as H⁻ on metal, and separately as a hydroxyl beside two electrons that metals trap within 4.2 Å of the H, and a level takes the lower of those in each method unless it says otherwise. That second search mostly began by drawing two metals together as the O between them made way, or by making room for a lone pair on any Sn, Sb or Ge. It had no learned potential, hops or settling, so how fast its form arises is unknown, and charge 0 wasn't started from it. A hop moves an O or H by over 1.5 Å to another site, or changes what an H is bonded to. It keeps any trapped electrons at every minimum and saddle on its way, and in r²SCAN has a barrier back of at least 0.15 eV. Its barrier is r²SCAN's highest saddle over the start, with no zero-point energy or correction for images. Where it has several, those within 0.1 eV of that one were tested too, and some lower ones, as where its prefactor is large. Its rate adds the waiting time over any of them that lengthens the wait by a quarter or more in some method. An untested one may still be the slowest. A rate is along that one way, and counts no time in any minimum but the start. A hop's end may fall further. A single hop may be undone, so these aren't the activation energies of diffusion. Climbing-image nudged elastic bands (NEBs) ran towards the likeliest neighbouring minima. A saddle was sought at each hump, and any that converged was relaxed down both sides, until saddles, or NEBs with no hump, joined the two ends, or a few rounds had run. The lowest hops found are given, with each sort of end in turn. Rates are from harmonic transition-state theory with quantum modes and no thermal expansion, times Skodje and Truhlar's tunnelling factor for a parabolic barrier. A prefactor is one saddle's rate divided by exp(−barrier/kT), so it includes the zero-point energy, which the barrier leaves out. Every method's rate has r²SCAN's prefactor, in which any other mode within 15 cm⁻¹ of zero counts as 15. The modes are the whole cell's, at the lower cutoff. Structures and charges are r²SCAN's. A metal counts as bonded to O and to H within 2.65 and 2.45 Å for In and 2.6 and 2.35 Å for Sn. A bond to O is broken or made if it passes that by 0.15 Å on both sides. Coordinates are in Å from the O, the vacant site, the H or the middle of two H.", "film's_making": "The film is modelled by 6 cubic and periodic cells of 154 atoms, with no surface and no hydrogen of their own. They're fully oxidised (In at +3, Sn at +4), so no cation dopes them, and they have no carriers. A learned potential cooled each from a melt, at 30 K/ps from 1,900 to 700 K, at no pressure. Its cations began mixed at random, and cells so small can't show whether they would separate. 1 more of this film's cells was dropped for beginning to crystallise. r²SCAN relaxed the cells to zero pressure, though a cube keeps a shear stress, mostly of 1 to 2 GPa, and aged them: it put a vacancy (neutral, and +2) or a proton at each O, or a hydride beside each metal atom, relaxed, undid that and relaxed again, and kept forms that were over 0.04 eV lower with no O–O or metal–metal bond. A wider search can still find lower ones. A sputtered or ALD film isn't made so, and its structure may differ.", "known_errors": "A random sample of defects was repeated, across some tens of amorphous oxides of In or Sn with various other cations. At the same structures, 55 r²SCAN barriers differed in VASP by 0.04 eV (root mean square; 5% of their mean). Against the RPA at the same structures, 227 barriers differed by 14% of their mean in r²SCAN, 8% in HSE06, 7% in DD-PBE0 and 18% in HISS (root mean squares). On average r²SCAN's were 7% lower, and HISS's 7% higher. The following tests are of the same methods in amorphous In–Ga–Zn oxides, and not in this film. At 34 sites r²SCAN's search was repeated with twice the effort and another seed. Of their 50 lowest barriers, 37 stayed within 0.05 eV. The rest moved by a median of 24%, and three several-fold, mostly as the defect began in another form. At the full cutoff and with opposite finite differences, 12 hops' r²SCAN prefactors moved by 0.08 of a decade (root mean square; 20%), but the harmonic approximation itself wasn't tested. Converged again in cells eight times as large, in r²SCAN at the lower cutoff, 61 barriers moved by 0.10 eV (root mean square; 12% of their mean), and most where the defect rearranges the film widely. Nine more had saddles whose filled level lay over r²SCAN's conduction edge or within 0.3 eV of it, and at least four of those ionised. Even with their electrons kept at the defect, the nine fell by 25% on average (17% in HSE06 at those structures), and two by over 75%. ", "lab_check": "Nothing that this method gives for defects in this film has been checked against measurements. Against six measured amorphous oxides with Sn or Mg, HSE06's gaps were on average 31% too narrow, and HISS's and DD-PBE0's 12 and 15% off (root mean squares). What follows is of the same method in oxides of In, Ga and Zn alone. We found no measurement of single hops in a film, or of H⁻'s, so only H⁺'s long-range diffusion was tested. For H⁺ in crystalline In₂O₃, HSE06's diffusivity at 450 °C was 6 times the measured one, within our bar of 30 times, but its activation energy was 44% (0.21 eV) too high, which misses our bar of 25%. In amorphous InGaZnO₄, HSE06's diffusivity (a geometric mean of eight cells) was off from four measured ones by a factor of 12 (from the logarithms' root mean square), within the bar of 30, being about 12 times too low at 100 °C and 19 times too high at 400. Its activation energy was 54% (0.44 eV) over the slope through those four, which misses the bar of 25%, and the other methods' were 46 to 68% over. The search was widened after the first comparison, in which HSE06 had a factor of 14 and 61%. The four are from one study, by way of a later paper's figure, of films rich in H whose ratio we took to be 1:1:1, and don't lie on one line: deuterium's slope up to 200 °C is 0.89 eV, and H's from 300 °C is 1.29. In crystalline ZnO, where we set no bar as measured slopes disagree, HSE06's diffusivity at 300 °C was about 85 times two measured ones, which traps may lower. Models of films' anneals and transistors' drift that were built on like calculations have missed their tests against measurements.", "cell": {"atoms": "In28 Sn28 O98", "side_Å": 12.67, "film's_density_g/cm³": 6.7}, "site": "cell 1, site 144, an O that was chosen at random, apart from its cell's others", "charges": [{"charge": "+1", "start": {"hydrogen_is": "a hydroxyl", "hydrogen": [{"nearest_O_Å": 0.998, "next_O_Å": 1.63, "between_those_O_Å": 2.62, "nearest_O's_metals": "In at 2.07 Å (4 O), In at 2.17 Å (6 O)", "Bader_charge_e": 0.62}]}, "search": "35 relaxations at neighbouring places, 64 NEBs and 79 saddles", "hops": [{"hop": "the proton moves to another O", "saddles_on_the_way": 1, "at_the_highest": "H turns on its O", "H_moves_Å": [3.02], "film's_change": {"furthest_move": "In by 0.73 Å", "move_over_0.5_Å": "1 In and 1 O", "bonds_broken": "1 In–O", "bonds_made": "1 In–O"}, "saddle": {"its_unstable_mode_moves_most": "H", "hydrogen": [{"nearest_O_Å": 0.974, "next_O_Å": 1.8, "between_those_O_Å": 2.59, "nearest_O's_metals": "In at 2.15 Å (5 O), In at 2.16 Å (6 O)", "Bader_charge_e": 0.58}], "atoms_within_3.5_Å_of_the_moving_H_xyz": "H 0.00 0.00 0.00; O -0.10 0.69 -0.68; O -0.39 -0.19 1.74; In -0.83 1.86 0.98; In 0.96 -0.48 -2.15; O 2.62 -0.26 -0.77; O -0.65 -1.94 -1.87; In -0.30 -2.32 1.76; O 1.57 -2.52 0.95; In 2.84 -0.92 1.16; O 0.37 3.36 -0.06; O -1.58 0.27 -3.11", "imaginary_wavenumber_cm⁻¹": 105}, "end": {"hydrogen_is": "a hydroxyl", "hydrogen": [{"nearest_O_Å": 1.003, "next_O_Å": 1.61, "between_those_O_Å": 2.59, "nearest_O's_metals": "In at 2.20 Å (6 O), In at 2.20 Å (5 O), Sn at 2.38 Å (7 O)", "Bader_charge_e": 0.62}]}, "end_over_the_start_eV": {"r²SCAN": 0.14, "HSE06": 0.08, "DD-PBE0": 0.08, "HISS": 0.02, "HSE06, relaxed": 0.08}, "barrier_eV": {"r²SCAN": 0.71, "HSE06": 0.66, "DD-PBE0": 0.66, "HISS": 0.61, "HSE06, relaxed": 0.65}, "barrier's_range_across_methods": {"eV": 0.1, "percent_of_their_mean": 14}, "zero-point_change_eV": 0.0, "rates": {"100 °C": {"prefactor_THz": 3.9, "log10_of_the_rate_per_second": {"r²SCAN": 3.0, "HSE06": 3.7, "DD-PBE0": 3.7, "HISS": 4.3, "HSE06, relaxed": 3.8}, "range_in_decades": 1.3, "H's_rate_over_D's": 1.0}, "250 °C": {"prefactor_THz": 4.6, "log10_of_the_rate_per_second": {"r²SCAN": 5.9, "HSE06": 6.3, "DD-PBE0": 6.3, "HISS": 6.8, "HSE06, relaxed": 6.4}, "range_in_decades": 0.9, "H's_rate_over_D's": 1.0}, "400 °C": {"prefactor_THz": 5.1, "log10_of_the_rate_per_second": {"r²SCAN": 7.4, "HSE06": 7.8, "DD-PBE0": 7.8, "HISS": 8.1, "HSE06, relaxed": 7.8}, "range_in_decades": 0.7, "H's_rate_over_D's": 1.0}}}, {"hop": "the proton moves to another O", "saddles_on_the_way": 3, "H_moves_Å": [2.96], "film's_change": {"furthest_move": "O by 1.40 Å", "move_over_0.5_Å": "4 O and 1 Sn", "bonds_broken": "1 In–O and 2 Sn–O", "bonds_made": "1 In–O and 2 Sn–O"}, "saddle": {"its_unstable_mode_moves_most": "H", "hydrogen": [{"nearest_O_Å": 1.19, "next_O_Å": 1.31, "between_those_O_Å": 2.43, "nearest_O's_metals": "Sn at 2.10 Å (6 O), In at 2.27 Å (6 O), In at 2.33 Å (6 O)", "Bader_charge_e": 0.61}], "atoms_within_3.5_Å_of_the_moving_H_xyz": "H 0.00 0.00 0.00; O -0.38 -0.44 -1.04; O -0.08 0.83 1.02; In -2.04 0.94 -0.17; O 1.45 1.74 -1.35; In 1.67 2.23 0.68; In 0.89 0.30 -2.77; Sn -0.57 -2.48 -1.45; In 0.27 0.46 3.13; O -1.45 -2.98 0.36; O -1.50 2.67 -1.35; O -0.94 -1.20 3.03; O 1.50 -2.12 2.18; O -3.31 -0.69 0.31; O 3.06 -1.47 -0.79", "imaginary_wavenumber_cm⁻¹": 1080}, "end": {"hydrogen_is": "a hydroxyl", "hydrogen": [{"nearest_O_Å": 0.979, "next_O_Å": 2.15, "between_those_O_Å": 2.85, "nearest_O's_metals": "Sn at 2.15 Å (6 O), In at 2.32 Å (6 O), In at 2.40 Å (6 O)", "Bader_charge_e": 0.6}]}, "end_over_the_start_eV": {"r²SCAN": 0.77, "HSE06": 0.74, "DD-PBE0": 0.75, "HISS": 0.77, "HSE06, relaxed": 0.72}, "barrier_eV": {"r²SCAN": 1.03, "HSE06": 1.07, "DD-PBE0": 1.09, "HISS": 1.21, "HSE06, relaxed": 1.05}, "barrier's_range_across_methods": {"eV": 0.18, "percent_of_their_mean": 17}, "zero-point_change_eV": -0.13, "rates": {"100 °C": {"prefactor_THz": 640.0, "log10_of_the_rate_per_second": {"r²SCAN": 0.9, "HSE06": 0.3, "DD-PBE0": 0.1, "HISS": -1.6, "HSE06, relaxed": 0.6}, "range_in_decades": 2.5, "H's_rate_over_D's": 4.7}, "250 °C": {"prefactor_THz": 180.0, "log10_of_the_rate_per_second": {"r²SCAN": 4.3, "HSE06": 3.9, "DD-PBE0": 3.8, "HISS": 2.6, "HSE06, relaxed": 4.1}, "range_in_decades": 1.7, "H's_rate_over_D's": 2.9}, "400 °C": {"prefactor_THz": 95.0, "log10_of_the_rate_per_second": {"r²SCAN": 6.3, "HSE06": 5.9, "DD-PBE0": 5.9, "HISS": 4.9, "HSE06, relaxed": 6.1}, "range_in_decades": 1.4, "H's_rate_over_D's": 2.3}}}, {"hop": "the proton moves to another O", "saddles_on_the_way": 3, "H_moves_Å": [1.84], "film's_change": {"furthest_move": "O by 1.35 Å", "move_over_0.5_Å": "5 O, 1 Sn and 1 In", "bonds_broken": "1 In–O and 2 Sn–O", "bonds_made": "1 In–O and 2 Sn–O"}, "saddle": {"its_unstable_mode_moves_most": "O", "hydrogen": [{"nearest_O_Å": 1.11, "next_O_Å": 1.39, "between_those_O_Å": 2.49, "nearest_O's_metals": "In at 2.17 Å (6 O), In at 2.17 Å (6 O), Sn at 2.40 Å (6 O)", "Bader_charge_e": 0.6}], "moving_O's_metals": "In at 2.09 Å (4 O), In at 2.11 Å (5 O)", "atoms_within_3.5_Å_of_the_moving_O_xyz": "O 0.00 0.00 0.00; H -1.01 -0.14 0.94; In 1.24 -0.90 1.42; In -0.97 -0.43 -1.83; O -1.86 -0.21 1.65; O 0.03 -2.59 1.32; O -2.57 1.02 -1.07; O 2.59 1.46 0.95; O 0.86 0.41 2.98; In -2.54 1.73 0.96; O 1.40 2.64 -1.58; O -0.58 1.36 -3.05; In 2.94 1.28 -1.10; In 1.16 2.34 2.27; O -2.39 -2.02 -1.49; O 0.37 -1.72 -2.98", "imaginary_wavenumber_cm⁻¹": 236}, "end": {"hydrogen_is": "a hydroxyl", "hydrogen": [{"nearest_O_Å": 0.98, "next_O_Å": 1.92, "between_those_O_Å": 2.9, "nearest_O's_metals": "In at 2.17 Å (6 O), In at 2.19 Å (6 O)", "Bader_charge_e": 0.58}]}, "end_over_the_start_eV": {"r²SCAN": 0.85, "HSE06": 0.81, "DD-PBE0": 0.81, "HISS": 0.81, "HSE06, relaxed": 0.79}, "barrier_eV": {"r²SCAN": 1.14, "HSE06": 1.17, "DD-PBE0": 1.18, "HISS": 1.24, "HSE06, relaxed": 1.15}, "barrier's_range_across_methods": {"eV": 0.1, "percent_of_their_mean": 9}, "zero-point_change_eV": -0.1, "rates": {"100 °C": {"prefactor_THz": 73.0, "log10_of_the_rate_per_second": {"r²SCAN": -1.5, "HSE06": -2.0, "DD-PBE0": -2.1, "HISS": -2.9, "HSE06, relaxed": -1.7}, "range_in_decades": 1.4, "H's_rate_over_D's": 2.1}, "250 °C": {"prefactor_THz": 35.0, "log10_of_the_rate_per_second": {"r²SCAN": 2.6, "HSE06": 2.3, "DD-PBE0": 2.2, "HISS": 1.6, "HSE06, relaxed": 2.5}, "range_in_decades": 1.0, "H's_rate_over_D's": 1.7}, "400 °C": {"prefactor_THz": 24.0, "log10_of_the_rate_per_second": {"r²SCAN": 4.9, "HSE06": 4.6, "DD-PBE0": 4.5, "HISS": 4.1, "HSE06, relaxed": 4.8}, "range_in_decades": 0.8, "H's_rate_over_D's": 1.5}}}], "notes": ["The search ended while the defect was still finding lower forms, so few of this one's hops were tried."]}, {"charge": "−1", "start": {"hydrogen_is": "H on metal", "hydrogen": [{"nearest_O_Å": 2.446, "its_metals": "Sn at 1.92 Å (5 O), In at 1.98 Å (5 O)", "Bader_charge_e": -0.47}]}, "search": "22 relaxations at neighbouring places, 9 NEBs and 13 saddles", "ionising": "It can give electrons to the conduction band, as it becomes a hydroxyl. In r²SCAN the lowest such way found has its top 0.68 eV over the start. That is only an upper bound, and has no rate, since the band lies well over its true edge at this k-point. That way is lower than any hop that was found at this charge, so in r²SCAN it would probably ionise first.", "hops": [{"hop": "H moves among the metals", "saddles_on_the_way": 1, "H_moves_Å": [2.98], "film's_change": {"furthest_move": "Sn by 0.67 Å", "move_over_0.5_Å": "1 Sn and 2 O", "bonds_broken": "1 Sn–O", "bonds_made": "1 Sn–O"}, "saddle": {"its_unstable_mode_moves_most": "H", "hydrogen": [{"nearest_O_Å": 2.179, "its_metals": "Sn at 1.76 Å (5 O)", "Bader_charge_e": -0.39}], "atoms_within_3.5_Å_of_the_moving_H_xyz": "H 0.00 0.00 0.00; Sn -1.11 -0.39 -1.31; O 0.38 0.74 2.01; O 0.55 -1.52 -1.68; O -2.52 -0.16 0.23; Sn -1.68 0.94 1.71; O -1.25 1.68 -1.58; In 0.61 -1.39 2.32; O 1.00 2.78 -0.05; O 1.94 -2.21 0.90; O -1.60 -0.98 2.53; Sn 0.55 2.38 -2.03; O 3.09 0.85 0.68; Sn 1.82 2.16 1.68; O -0.17 0.11 -3.48", "imaginary_wavenumber_cm⁻¹": 129}, "end": {"hydrogen_is": "H on metal", "hydrogen": [{"nearest_O_Å": 2.302, "its_metals": "Sn at 1.84 Å (5 O), Sn at 2.02 Å (5 O)", "Bader_charge_e": -0.43}]}, "end_over_the_start_eV": {"r²SCAN": 0.35, "HSE06": 0.21, "DD-PBE0": 0.22, "HISS": 0.04, "HSE06, relaxed": 0.23}, "barrier_eV": {"r²SCAN": 0.79, "HSE06": 0.68, "DD-PBE0": 0.68, "HISS": 0.57, "HSE06, relaxed": 0.71}, "barrier's_range_across_methods": {"eV": 0.22, "percent_of_their_mean": 32}, "zero-point_change_eV": 0.02, "rates": {"100 °C": {"prefactor_THz": 2.0, "log10_of_the_rate_per_second": {"r²SCAN": 1.7, "HSE06": 3.2, "DD-PBE0": 3.1, "HISS": 4.6, "HSE06, relaxed": 2.7}, "range_in_decades": 2.9, "H's_rate_over_D's": 1.0}, "250 °C": {"prefactor_THz": 2.6, "log10_of_the_rate_per_second": {"r²SCAN": 4.8, "HSE06": 5.9, "DD-PBE0": 5.9, "HISS": 6.9, "HSE06, relaxed": 5.6}, "range_in_decades": 2.1, "H's_rate_over_D's": 1.0}, "400 °C": {"prefactor_THz": 2.9, "log10_of_the_rate_per_second": {"r²SCAN": 6.6, "HSE06": 7.4, "DD-PBE0": 7.4, "HISS": 8.2, "HSE06, relaxed": 7.2}, "range_in_decades": 1.6, "H's_rate_over_D's": 1.0}}}, {"hop": "H moves among the metals", "saddles_on_the_way": 1, "H_moves_Å": [3.73], "film's_change": {"furthest_move": "O by 0.76 Å", "move_over_0.5_Å": "1 O and 1 Sn", "bonds_broken": "1 Sn–O", "bonds_made": "3 Sn–O"}, "saddle": {"its_unstable_mode_moves_most": "H", "hydrogen": [{"nearest_O_Å": 2.232, "its_metals": "In at 1.73 Å (5 O)", "Bader_charge_e": -0.27}], "atoms_within_3.5_Å_of_the_moving_H_xyz": "H 0.00 0.00 0.00; In -0.78 -0.78 1.33; O 0.52 -2.17 0.00; O -1.08 1.60 1.18; O 1.80 1.54 -0.31; O -0.59 -0.66 -2.59; Sn 2.59 0.48 1.18; Sn 0.45 2.79 0.69; O 1.97 -1.21 2.10; O 1.49 1.80 2.22; In 0.41 -2.48 -2.03; O -3.23 0.15 -0.80; O -3.03 -0.29 1.61; Sn -3.01 1.57 0.69", "imaginary_wavenumber_cm⁻¹": 335}, "end": {"hydrogen_is": "H on metal", "hydrogen": [{"nearest_O_Å": 2.25, "its_metals": "Sn at 1.79 Å (5 O), In at 1.84 Å (5 O)", "Bader_charge_e": -0.45}]}, "end_over_the_start_eV": {"r²SCAN": 0.65, "HSE06": 0.56, "DD-PBE0": 0.57, "HISS": 0.45, "HSE06, relaxed": 0.6}, "barrier_eV": {"r²SCAN": 1.38, "HSE06": 1.27, "DD-PBE0": 1.28, "HISS": 1.2, "HSE06, relaxed": 1.29}, "barrier's_range_across_methods": {"eV": 0.18, "percent_of_their_mean": 14}, "zero-point_change_eV": 0.01, "rates": {"100 °C": {"prefactor_THz": 3.2, "log10_of_the_rate_per_second": {"HSE06": -4.6, "DD-PBE0": -4.7, "HISS": -3.7, "HSE06, relaxed": -4.9}, "range_in_decades": 1.2, "H's_rate_over_D's": 1.3}, "250 °C": {"prefactor_THz": 3.6, "log10_of_the_rate_per_second": {"HSE06": 0.3, "DD-PBE0": 0.3, "HISS": 1.0, "HSE06, relaxed": 0.1}, "range_in_decades": 0.9, "H's_rate_over_D's": 1.3}, "400 °C": {"prefactor_THz": 3.9, "log10_of_the_rate_per_second": {"HSE06": 3.1, "DD-PBE0": 3.0, "HISS": 3.6, "HSE06, relaxed": 2.9}, "range_in_decades": 0.7, "H's_rate_over_D's": 1.3}}, "notes": ["At the saddle, in r²SCAN, the highest filled level lies over the conduction edge or within 0.3 eV of it, so in a larger cell the band may take its electrons."]}]}], "note_on_the_runs": "A run of rough relaxations has up to four, with the time of all and the steps of the longest.", "run_times": ["rough r²SCAN relaxations of a search, in our DFT code, 16 runs (155 atoms): 130 to 1,334 s each on 4 vCPUs (AMD EPYC, AMD EPYC 9755, Intel Xeon).", "rough r²SCAN bands, with their saddles and descents, in our DFT code, 73 runs (155 atoms): 364 to 4,850 s each on 4 vCPUs (AMD EPYC, AMD EPYC 9755, Intel Xeon).", "r²SCAN saddle search and single point, in our DFT code, 6 runs (155 atoms): 254 to 666 s each on 8 vCPUs (AMD EPYC, Intel Xeon).", "single points in HSE06, DD-PBE0, HISS, with the search for lower states, in our DFT code, 10 runs (155 atoms): 37 to 95 s each on one H100.", "HSE06 saddle search and single point, in our DFT code, 5 runs (155 atoms): 28 to 44 s each on one H100.", "r²SCAN relaxation and single point, in our DFT code, 5 runs (155 atoms): 221 to 446 s each on 8 vCPUs (AMD EPYC, Intel Xeon).", "HSE06 relaxation and single point, in our DFT code, 5 runs (155 atoms): 21 to 28 s each on one H100.", "the whole cell's rough r²SCAN force constants, by finite differences, in our DFT code, 7 runs (155 atoms): 151 to 180 s each on one H100."]}